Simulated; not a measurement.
{"formula": "YBiOS2", "space_group": "P4/nmm", "property": "band gap", "method": {"name": "HSE06, without phonons or spin–orbit coupling, but for the values that name the coupling", "program": "dft", "known_error": "In our tests on 56 compounds of Tl, Pb or Bi, HSE06 without spin–orbit coupling missed the measured gap by 0.5 eV on average, and was usually too wide."}, "notes": ["HSE06's band edges were sought on its k-mesh, at points where the ground state's bands lie at or near their edges, and where its own levels pointed to a narrower gap. So a place that symmetry doesn't fix is usually taken from those bands, and is only rough.", "The change that spin–orbit coupling makes to the gap is from HSE06 made self-consistent with it.", "The gap with the coupling is the one to compare with measurement.", "In our tests on 16 gaps under 4 eV, HSE06 with the coupling was 0.2 eV narrower than measured on average, and it can be 1 eV narrower in an ionic crystal.", "Coordinates of k are in the reciprocal axes of the conventional cell.", "The remaining notes are on the crystal's structure and ground state.", "The ground state's two gaps alone don't show whether spin–orbit coupling has inverted the bands."], "caution": "Some of these results are doubtful; see the notes after them.", "structure": {"origin_choice": 2, "cell": {"a": 3.903, "c": 13.933}, "sites": [["Y", "2c", 0.25, 0.25, 0.0796], ["Bi", "2c", 0.25, 0.25, 0.6363], ["O", "2a", 0.75, 0.25, 0], ["S", "2c", 0.25, 0.25, 0.3933], ["S", "2c", 0.25, 0.25, 0.8164]], "relaxed_in": "r²SCAN+rVV10", "starting_structure": "a calculated one from the Open Quantum Materials Database"}, "values": {"band_gap_eV": 1.1, "gap_type": "direct", "valence_top_at": "near k = (0.48, 0, 0)", "conduction_bottom_at": "near k = (0.48, 0, 0)", "least_direct_gap_eV": 1.1, "band_gap_with_spin_orbit_eV": 0.49, "least_direct_gap_with_spin_orbit_eV": 0.49}, "ground_state": {"method": "r²SCAN+rVV10", "program": "dft", "energy_above_hull_meV_per_atom": 56, "band_gap_eV": 0.91, "band_gap_with_spin_orbit_eV": 0.34, "magnetic_order": "none"}, "notes_on_the_results": {"notes": ["In so narrow a gap the coupling may have inverted the bands, which this calculation doesn't check."]}, "run_times": {"this_property": ["HSE06 single point with band energies, 2 runs (10 atoms, bands at 3 k-points): 18 s (50 k-points) and 48 s (98 k-points) on 16 vCPUs.", "HSE06+SOC single point with band energies (10 atoms, 50 k-points, bands at 2 k-points): 94 s on 16 vCPUs (AMD EPYC).", "Together these used 43 vCPU-minutes."]}}